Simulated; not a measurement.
{"formula": "C10H10ClNO", "space_group": "P2_1", "property": "relaxed structure and formation energy", "method": {"name": "r²SCAN+rVV10", "program": "dft", "known_error": "On molecular and organic crystals with hydrogen in our tests, none with a Hubbard U, it put 14 formation energies 0.1 eV per atom below their measured enthalpies, and made volumes 5% too small, on average. Its competing phases and elements may have used any of our builds. Put on one zero, their energies agreed within 0.13 meV per atom in nine of ten, but about one magnetic run in fifty ended in another state."}, "notes": ["The hull is built from a list of measured and predicted phases of these elements, in the same method. Most of those were relaxed by a learned potential and then loosely by DFT, which in a few left the potential's cell as it was.", "The formation energy leaves out zero-point energy, which matters with so much hydrogen.", "The cohesive energy is relative to free atoms, and not to free molecules.", "An organic compound can lie far above the hull and still keep, since its bonds change only over high barriers.", "The groups are judged by their atoms' distances, and leave out bonds to metals.", "A label such as C1 counts that element's sites, in the structure's order.", "The formation energy is relative to graphite, H₂ molecules, O₂ molecules, N₂ molecules and Cl₂ molecules.", "Our list of phases has no other structure of this formula, so none was compared.", "In a crystal of molecules, the gap in r²SCAN+rVV10 was typically 35 to 45% narrower than by G₀W₀ in our tests."], "structure": {"cell": {"a": 5.15, "b": 13.291, "c": 6.596, "beta": 99.69}, "sites": [["C", "2a", 0.0015, 0, 0.4125], ["C", "2a", 0.0832, 0.4658, 0.4136], ["C", "2a", 0.0983, 0.5897, 0.6801], ["C", "2a", 0.2765, 0.5201, 0.3314], ["C", "2a", 0.2843, 0.6474, 0.6025], ["C", "2a", 0.3233, 0.2606, 0.5889], ["C", "2a", 0.3729, 0.4829, 0.1581], ["C", "2a", 0.3492, 0.1264, 0.831], ["C", "2a", 0.3792, 0.6123, 0.4239], ["C", "2a", 0.4395, 0.0357, 0.9216], ["H", "2a", -0.0045, 0.8983, 0.6658], ["H", "2a", 0.032, 0.6177, 0.8173], ["H", "2a", 0.1437, 0.9569, 0.3442], ["H", "2a", 0.1774, 0.2819, 0.6824], ["H", "2a", 0.2041, 0.1725, 0.8895], ["H", "2a", 0.2346, 0.254, 0.4283], ["H", "2a", 0.2941, 0.4124, 0.0907], ["H", "2a", 0.286, 0.75, 0.8128], ["H", "2a", 0.3578, 0.0077, 0.0515], ["H", "2a", 0.4817, 0.3155, 0.6059], ["O", "2a", 0.3758, 0.7333, 0.6926], ["N", "2a", 0.4335, 0.1626, 0.6653], ["Cl", "2a", 0.12, 0.7984, 0.036]], "relaxed_in": "r²SCAN+rVV10", "before_relaxation": {"source": "a measured one from the Crystallography Open Database", "space_group": "P2_1", "cell": {"a": 5.179, "b": 13.167, "c": 6.822, "beta": 97.06}, "sites": [["C", "2a", 0.0186, 0, 0.4165], ["C", "2a", 0.0664, 0.4664, 0.4122], ["C", "2a", 0.0865, 0.5887, 0.6749], ["C", "2a", 0.2604, 0.5209, 0.3291], ["C", "2a", 0.2737, 0.6459, 0.5968], ["C", "2a", 0.337, 0.2631, 0.6006], ["C", "2a", 0.3587, 0.4844, 0.1572], ["C", "2a", 0.3611, 0.1273, 0.8345], ["C", "2a", 0.3666, 0.6122, 0.4192], ["C", "2a", 0.4544, 0.0365, 0.9234], ["H", "2a", 0.007, 0.9082, 0.6504], ["H", "2a", 0.0287, 0.6119, 0.7941], ["H", "2a", 0.1485, 0.9625, 0.3601], ["H", "2a", 0.2054, 0.2852, 0.6826], ["H", "2a", 0.2315, 0.1642, 0.8918], ["H", "2a", 0.2615, 0.2569, 0.4634], ["H", "2a", 0.2846, 0.4241, 0.0995], ["H", "2a", 0.301, 0.7441, 0.784], ["H", "2a", 0.3864, 0.0124, 0.0362], ["H", "2a", 0.4794, 0.3113, 0.6121], ["O", "2a", 0.3739, 0.7313, 0.6859], ["N", "2a", 0.4467, 0.1635, 0.6721], ["Cl", "2a", 0.1246, 0.7964, 0.033]]}}, "values": {"formation_energy_eV_per_atom": -0.176, "energy_above_hull_meV_per_atom": 203, "cohesive_energy_eV_per_atom": 4.93, "band_gap_eV": 2.19, "gap_is_direct": false, "least_direct_gap_eV": 2.26, "density_g_per_cm3": 1.46, "volume_Å3_per_atom": 9.68, "magnetic_order": "none", "covalent_groups_of_non_metals_per_formula_unit": {"C10H10NO": 1}, "dimensions_of_bonding": 0, "is_polar": true, "nearest_neighbours_Å": {"H–O": 1.01, "C–H": 1.08, "C–N": 1.33, "C–O": 1.34, "C–C": 1.37, "H–Cl": 1.93}, "neighbours": {"C1, C2, C3, C7 and C10": "1 H at 1.08 to 1.09 Å and 2 C at 1.37 to 1.41 Å (C–C–C 119 to 122°)", "C4": "3 C (2 at 1.41 and 1 at 1.43 Å)", "C5": "1 O at 1.34 Å and 2 C at 1.39 and 1.43 Å", "C6": "3 H (1 at 1.08 and 2 at 1.09 Å) and 1 N at 1.47 Å", "C8": "1 H at 1.09 Å, 1 N at 1.33 Å and 1 C at 1.39 Å (N–C–C 122°)", "C9": "1 N at 1.38 Å and 2 C at 1.43 Å", "H1, H2, H3, H4, H5, H6, H7, H9 and H10": "1 C at 1.08 to 1.09 Å", "H8": "1 O at 1.01 Å, facing 1 Cl at 1.93 Å (O–H···Cl 173°)", "O": "1 H at 1.01 Å and 1 C at 1.34 Å", "N": "3 C (1 at 1.33, 1 at 1.38 and 1 at 1.47 Å)", "Cl": "1 H at 1.93 Å"}, "lowest_mixture_of_other_formulas": [{"formula": "C", "share_of_atoms": 0.391}, {"formula": "NH4Cl", "space_group": "P-43m", "share_of_atoms": 0.261, "formation_energy_eV_per_atom": -0.706, "structure_is_from": "the Materials Project"}, {"formula": "CH4", "space_group": "I-43m", "share_of_atoms": 0.217, "formation_energy_eV_per_atom": -0.258, "structure_is_from": "the Materials Project"}, {"formula": "H2O", "space_group": "R-3", "share_of_atoms": 0.13, "formation_energy_eV_per_atom": -1.067, "structure_is_from": "the Materials Project"}], "energy_above_that_mixture_meV_per_atom": 203}, "measured": ["Measured at 150 K: a = 5.179 Å, b = 13.167 Å, c = 6.822 Å and β = 97.06° (Goodwin et al., Organic & biomolecular chemistry, 2021; COD 7157940). The relaxed volume is 3.6% smaller. In the measured cell, the relaxed fractional coordinates put every atom but H within 0.11 Å of its measured place, and every H within 0.27 Å. A measured place of H is often rough, above all where it was found with X-rays, which hardly see H and put it too near the atom that it is bonded to.", "Measured: volume 10.04 Å³/atom (150 K, diffraction)."], "notes_on_the_results": {"notes": ["DFT reaches this structure both by itself and after a learned potential has taken the relaxation's first steps. No distortion of lower symmetry was looked for, except any that an order of spins or orbitals brings, so the crystal may be unstable against one.", "The strongest bonds, judged by their lengths, form separate C₁₀H₁₀ON groups and single Cl atoms, and the shortest contact between those is H–Cl at 1.93 Å. Between atoms other than H it is O–Cl at 2.94 Å.", "No moments survive from a start with parallel spins.", "The band gap is indirect, from the zone-boundary point k = (0.5, 0, 0) to the zone-boundary point k = (0.5, 0, −0.5). The least direct gap lies at the zone-boundary point k = (0.5, 0, 0). Here k is in the reciprocal axes of the conventional cell."]}, "run_times": {"relaxation_and_ground_state": ["The learned potential PET-MAD, first guess at the structure, which DFT may not use (46 atoms): 43 s on 4 vCPUs (AMD EPYC).", "r²SCAN+rVV10 single point, 2 runs (46 atoms, 20 k-points, spin-polarised): 16 to 20 s each on 16 vCPUs (AMD EPYC).", "r²SCAN+rVV10 relaxation, 4 runs (46 atoms): from 21 s (18 k-points, 11 steps) to 68 s (20 k-points, 16 steps) on 16 vCPUs (AMD EPYC), summing to 2.2 min.", "r²SCAN+rVV10 single point with band energies, 3 runs (46 atoms, 20 k-points): from 13 s (bands at 10 k-points) to 21 s (bands at 62 k-points) on 16 vCPUs (AMD EPYC), summing to 49 s.", "Together these used 61 vCPU-minutes."]}}